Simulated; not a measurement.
{"what": "The passage of one W atom through monolayer h-BN with no defect, at 4% biaxial tension.", "series": ["Metals through monolayer h-BN with no defect, at 4% biaxial tension (the metal changes)", "W through monolayer h-BN with no defect, under biaxial tension (the strain changes)"], "method": "Plane-wave PAW DFT in our DFT code, with a smooth cutoff about 510 eV, Gaussian smearing of 0.01 eV, a dipole correction and a search for lower electronic states at each minimum and top. Structures, and every value that names no other method, are from r²SCAN+rVV10 on Γ alone, at its own lattice constant. The values of HSE06+rVV10, rev-vdW-DF2, RPBE are single points at those structures, and not their own minima or saddles. HSE06's rVV10 has our DFT code's own fitted damping. RPBE has no dispersion. The periodic cell is neutral, with one guest, and the sheet free-standing, with no substrate, metal film or field. Energies are static, with no zero-point or thermal terms, and with collinear spin and no spin–orbit coupling.", "search": "The learned potential PET-MAD-S 1.6 proposed the structures: it dropped the atom on up to ten spots of each face (or of one, where they're alike) and put it at 16 random places in the sheet, all within 2.3 Å of the cell's middle, and relaxed 4 ways through, of which 2 had their minima relaxed in DFT. The minima and tops given here were then relaxed in r²SCAN+rVV10, with every atom free and the cell fixed, the tops by a climbing elastic band. The atom was also dropped on any of the usual sites that those lacked in r²SCAN+rVV10 itself. The path is the lowest over all those hops, which may be joined through copies by symmetry. Hops that looked far lower than the highest weren't climbed. No path was tried on which the atom stays behind in place of one of the sheet's, so a lower route may exist.", "lab_check": "The barriers are unchecked, as we found no measured one for a metal's passage through a known opening. Against related measurements, mostly on supported sheets or bulk crystals, r²SCAN+rVV10 missed two of our marks. Taking a top under the free atom's energy plus 0.3 eV as passable, it gave 4 of 5 reported outcomes (3 of them inferred with DFT's help), but not the only one that was blocked, Au at bilayer silica. For K on graphene it gave a binding 46% (0.46 eV) stronger, and a height just over 7% lower, than those on graphite, against marks of 25% and 7%. It met our marks on 6 bond lengths in graphene's holes (1.2% off on average; 4 are EXAFS fits of N-doped carbon powders) and on adatoms' sites and magnetism (5 of 6 right, but not Co's site).", "known_errors": "The search can miss a lower path or minimum. A second one, with other random starts and twice the effort, moved 5 of 58 random cases' barriers by over 0.1 eV: one down by 0.4 eV (53%), and four up by 8 to 14%. Another learned potential led DFT to a barrier over 0.1 eV lower in 2 of 27 (by 4 to 5%), and to such a deeper minimum in 1 of 28 (by 7% of its binding). Cells about twice as large moved 10 barriers by 0.05 eV on average (1.5% of their mean, but 45% of the smallest), and their binding energies by up to 7%, though the cases that depend most on the k-mesh weren't among them. In 4 cases VASP, on the same structures, differed by up to 0.02 eV in the barrier (at most 8%) and up to 0.13 eV in the binding energy (29% of that one).", "definitions": "A minimum counts if the guest has pulled none of the sheet's atoms from its place, or else only where no other was found. A landing is the lowest such one that an atom dropped from that side relaxed into, which can lie within the sheet, or at which the proposed paths stopped at over 0.5 Å from the middle on that side, if the way from there has the same top. A barrier is the path's top over that landing, so it leaves out the energy to get away again afterwards. The binding energy is the free atom's and the empty sheet's, less that of the deepest minimum that counts, which needn't lie on the path. A height is over the sheet's middle plane, as that lies about the atom. The solid metal is bcc W.", "empty_sheet": {"cell": "B36N36", "unstrained_lattice_constant_A": 2.499, "faces_are_alike": true, "widest_straight_channel_radius_to_the_nuclei_A": 1.5, "buckling_A": 0.0, "cell_moment_muB": {"r²SCAN+rVV10": 0.0, "HSE06+rVV10": 0.0, "rev-vdW-DF2": 0.0, "RPBE": 0.0}, "highest_filled_and_lowest_empty_level_from_the_upper_vacuum_eV": {"r²SCAN+rVV10": [-6.19, -1.14], "HSE06+rVV10": [-6.73, -1.08]}}, "free_atom_moment_muB": {"r²SCAN+rVV10": 6.0, "HSE06+rVV10": 6.0, "rev-vdW-DF2": 6.0, "RPBE": 6.0}, "outcome": "In r²SCAN+rVV10 the cell's moment is 6 μB at the upper landing and 0 at the top, so the barrier assumes that the spin changes freely on the way.", "energies": {"barrier_from_above_eV": {"r²SCAN+rVV10": 3.2, "HSE06+rVV10": 3.31, "rev-vdW-DF2": 2.62, "RPBE": 3.22}, "binding_energy_eV": {"r²SCAN+rVV10": 0.42, "HSE06+rVV10": 0.4, "rev-vdW-DF2": 0.44, "RPBE": -0.06}, "top_over_the_free_atom_eV": {"r²SCAN+rVV10": 2.78, "HSE06+rVV10": 2.91, "rev-vdW-DF2": 2.18, "RPBE": 3.28}, "deepest_minimum_over_the_solid_metal_eV": {"r²SCAN+rVV10": 7.94}, "top_over_the_solid_metal_eV": {"r²SCAN+rVV10": 11.14}}, "agreement": {"barrier_from_above": "The 4 functionals span 0.69 eV (22% of r²SCAN+rVV10's value), and agree on the sign.", "binding_energy": "The 4 functionals span 0.50 eV (119% of r²SCAN+rVV10's value), and differ in sign.", "top_over_the_free_atom": "The 4 functionals span 1.10 eV (40% of r²SCAN+rVV10's value), and agree on the sign."}, "rates": {"about": "log₁₀ of the passages a second of an atom at the upper landing, by Arrhenius's law with an assumed, and not calculated, attempt frequency of 10¹³ per second. It leaves out getting away on the far side, and the atom's leaving by easier ways.", "at_100_C": {"r²SCAN+rVV10": -30.2, "HSE06+rVV10": -31.7, "rev-vdW-DF2": -22.4, "RPBE": -30.5, "spread_in_decades": 9.3}, "at_400_C": {"r²SCAN+rVV10": -11.0, "HSE06+rVV10": -11.8, "rev-vdW-DF2": -6.6, "RPBE": -11.1, "spread_in_decades": 5.2}}, "landing_from_above": {"height_A": 2.53, "nearest_neighbours_A": {"N": [2.58], "B": [2.73]}, "guest_hirshfeld_moment_muB": 5.43, "guest_bader_charge_e": 0.13, "largest_move_of_a_sheet_atom_A": 0.04, "cell_moment_muB": {"r²SCAN+rVV10": 6.0, "HSE06+rVV10": 6.0, "rev-vdW-DF2": 6.0, "RPBE": 6.0}, "highest_filled_and_lowest_empty_level_from_the_upper_vacuum_eV": {"r²SCAN+rVV10": [-3.86, -2.07], "HSE06+rVV10": [-4.3, -2.33]}}, "top_of_the_path": {"height_A": 0.47, "nearest_neighbours_A": {"N": [1.94, 2.07, 2.38], "B": [2.0, 2.07, 2.38]}, "guest_hirshfeld_moment_muB": 0.12, "guest_bader_charge_e": 1.17, "sheet_bonds_opened": ["B–N from 1.50 to 3.33 Å", "B–N from 1.50 to 2.93 Å"], "largest_move_of_a_sheet_atom_A": 1.88, "cell_moment_muB": {"r²SCAN+rVV10": 0.0, "HSE06+rVV10": 0.0, "rev-vdW-DF2": 0.0, "RPBE": 0.0}, "highest_filled_and_lowest_empty_level_from_the_upper_vacuum_eV": {"r²SCAN+rVV10": [-4.49, -3.19], "HSE06+rVV10": [-4.93, -2.93]}, "energy_of_bending_the_sheet_alone_eV": 11.18}, "path": {"about": "From above to below, in r²SCAN+rVV10. Energies count from the landing from above, and the images' include the smearing's entropy.", "steps": [{"minimum_eV": 0.0, "height_A": 2.53, "nearest_neighbours_A": {"N": [2.58], "B": [2.73]}}, {"hop": "climbed", "top_eV": 2.05, "images_height_A": [2.53, 2.58, 2.54, 1.74, 1.42, 1.16], "images_eV": [0.0, 0.01, 0.02, 0.75, 2.05, 1.65], "images_cell_moment_muB": [6.0, 6.0, 6.0, 2.0, 2.0, 2.0]}, {"minimum_eV": 1.65, "height_A": 1.16, "nearest_neighbours_A": {"N": [1.97, 2.0, 2.48], "B": [2.0, 2.11, 2.45]}}, {"hop": "climbed", "top_eV": 3.2, "images_height_A": [1.16, 0.96, 0.47, -0.01, -0.45], "images_eV": [1.65, 1.94, 3.2, 2.81, 2.78], "images_cell_moment_muB": [2.0, 2.0, 0.0, 0.0, 0.0]}, {"minimum_eV": 2.78, "height_A": -0.45, "nearest_neighbours_A": {"N": [1.91, 2.04, 2.21], "B": [2.04, 2.11, 2.54]}}, {"hop": "climbed", "top_eV": 3.17, "images_height_A": [-0.45, -0.9, -1.19, -1.41, -1.7, -2.29, -2.55, -2.53], "images_eV": [2.78, 3.17, 2.6, 2.21, 1.27, 0.14, 0.02, 0.0], "images_cell_moment_muB": [0.0, 0.0, 2.0, 2.0, 2.0, 6.0, 6.0, 6.0]}, {"minimum_eV": 0.0, "height_A": -2.53, "nearest_neighbours_A": {"N": [2.58], "B": [2.73]}}], "higher_paths_tops_eV": [4.09]}, "structures": {"about": "Cartesian positions in Å, from r²SCAN+rVV10, of the guest and of 24 of the sheet's atoms about its way.", "cell": [[15.596, 0.0, 0.0], [-7.798, 13.507, 0.0], [0.0, 0.0, 14.0]], "empty": ["B 0.00 1.50 0.00", "N 1.30 0.75 0.00", "B -1.30 3.75 0.00", "N 0.00 3.00 0.00", "B 2.60 -3.00 0.00", "B 1.30 -0.75 0.00", "N 2.60 -1.50 0.00", "B 2.60 1.50 0.00", "N 3.90 0.75 0.00", "B 1.30 3.75 0.00", "N 2.60 3.00 0.00", "B 3.90 -0.75 0.00", "N -3.90 0.75 0.00", "B -2.60 -3.00 0.00", "N -1.30 -3.75 0.00", "B -3.90 -0.75 0.00", "N -2.60 -1.50 0.00", "B -2.60 1.50 0.00", "N -1.30 0.75 0.00", "N -2.60 3.00 0.00", "B 0.00 -3.00 0.00", "N 1.30 -3.75 0.00", "B -1.30 -0.75 0.00", "N 0.00 -1.50 0.00"], "landing_from_above": ["W 0.36 -1.29 2.54", "B 0.00 1.51 0.00", "N 1.30 0.76 0.00", "B -1.30 3.75 0.00", "N 0.00 3.00 0.00", "B 2.60 -3.00 0.00", "B 1.31 -0.74 0.04", "N 2.61 -1.50 0.00", "B 2.60 1.51 0.00", "N 3.90 0.75 0.00", "B 1.30 3.75 0.00", "N 2.60 3.00 0.00", "B 3.90 -0.75 0.00", "N -3.90 0.75 0.00", "B -2.60 -3.00 0.00", "N -1.30 -3.76 0.00", "B -3.90 -0.75 0.00", "N -2.60 -1.50 0.00", "B -2.60 1.50 0.00", "N -1.30 0.75 0.00", "N -2.60 3.00 0.00", "B 0.00 -3.02 0.01", "N 1.30 -3.76 0.00", "B -1.31 -0.75 0.01", "N -0.01 -1.50 0.00"], "top_of_the_path": ["W 0.44 -0.35 0.79", "B -0.06 1.73 -0.26", "N 1.23 1.03 -0.32", "B -1.35 3.86 -0.14", "N -0.05 3.17 -0.19", "B 2.66 -3.15 0.11", "B 1.71 -1.65 1.60", "N 2.73 -1.70 0.53", "B 2.57 1.60 -0.13", "N 3.84 0.74 0.04", "B 1.29 3.85 -0.15", "N 2.59 3.09 -0.11", "B 3.90 -0.78 0.20", "N -3.94 0.80 -0.07", "B -2.58 -2.98 0.08", "N -1.28 -3.77 0.17", "B -3.96 -0.71 -0.06", "N -2.67 -1.46 0.00", "B -2.67 1.61 -0.10", "N -1.37 0.89 -0.13", "N -2.64 3.08 -0.12", "B 0.12 -3.26 0.51", "N 1.38 -3.89 0.00", "B -1.49 -0.62 0.09", "N 0.45 -2.29 1.52"]}, "run_times": ["relaxation with r²SCAN+rVV10 in our DFT code (2 atoms): 4 s on 8 vCPUs (AMD EPYC).", "starting structures, relaxed by the learned potential PET-MAD-S 1.6 (72 atoms): 56 s on 4 vCPUs (AMD EPYC).", "r²SCAN+rVV10 relaxations in our DFT code, with searches for lower electronic states, 11 runs (72 to 73 atoms): 21 to 381 s each on 16 vCPUs (AMD EPYC).", "a search for resting places and paths, by the learned potential PET-MAD-S 1.6 (73 atoms): 783 s on 8 vCPUs (Intel Xeon).", "r²SCAN+rVV10 climbing elastic band in our DFT code, with a search for lower electronic states at its top, 4 runs (73 atoms): 417 to 1,062 s each on 16 vCPUs (AMD EPYC).", "single points in our DFT code, with searches for lower electronic states, by r²SCAN+rVV10, rev-vdW-DF2, RPBE, 4 runs (1 to 73 atoms): 49 to 160 s each on 16 vCPUs (AMD EPYC).", "HSE06+rVV10 single point in our DFT code, started from r²SCAN+rVV10's, with searches for lower electronic states, 4 runs (1 to 73 atoms): 19 to 24 s each on one H200.", "single points in our DFT code, with searches for lower electronic states, by r²SCAN+rVV10 (72 atoms): 59 s on 16 vCPUs (AMD EPYC).", "r²SCAN+rVV10 relaxation of the solid metal in our DFT code (1 atoms): 9 s on 8 vCPUs (AMD EPYC)."]}